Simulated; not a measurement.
{"formula": "AgSe", "space_group": "P-1", "property": "band gap", "method": {"name": "HSE06, without phonons or spin–orbit coupling, but for the values that name the coupling", "program": "dft", "known_error": "In our tests on 80 compounds of Cu or Ag, HSE06 missed the measured gap by 0.35 eV on average, and was usually too narrow."}, "notes": ["HSE06's band edges were sought on its k-mesh, at points where the ground state's bands lie at or near their edges, and where its own levels pointed to a narrower gap. So a place that symmetry doesn't fix is usually taken from those bands, and is only rough.", "The change that spin–orbit coupling makes to the gap is from HSE06 made self-consistent with it.", "Coordinates of k are in the reciprocal axes of the conventional cell."], "caution": "The crystal's structure or ground state is in some doubt; see the notes after the results.", "structure": {"cell": {"a": 4.363, "b": 5.879, "c": 7.733, "alpha": 98.41, "beta": 88.75, "gamma": 107.86}, "sites": [["Ag", "2i", 0.0339, 0.244, 0.4564], ["Ag", "2i", 0.1813, 0.8921, 0.1848], ["Se", "2i", 0.2824, 0.763, 0.8189], ["Se", "2i", 0.3792, 0.3736, 0.7356]], "relaxed_in": "r²SCAN", "starting_structure": "a calculated one from the Alexandria database"}, "values": {"band_gap_eV": 0.63, "gap_type": "indirect", "valence_top_at": "near k = (0.12, 0.13, −0.38)", "conduction_bottom_at": "near k = (−0.37, 0.53, 0.34)", "least_direct_gap_eV": 0.83, "least_direct_gap_at": "near k = (0.37, −0.52, 0.54)", "band_gap_with_spin_orbit_eV": 0.57, "conduction_bottom_with_spin_orbit_at": "near k = (−0.22, 0.54, 0.11)", "least_direct_gap_with_spin_orbit_eV": 0.83}, "ground_state": {"method": "r²SCAN", "program": "dft", "energy_above_hull_meV_per_atom": 51, "band_gap_eV": 0.15, "magnetic_order": "none"}, "notes_on_the_results": {"notes": ["The remaining notes are on the crystal's structure and ground state.", "Another structure of this formula, one built by analogy with a form of AgTe, in space group Pnma, lies 17 meV per atom below the crystal."]}, "run_times": {"this_property": ["HSE06 single point with band energies, 7 runs (8 atoms): from 14 s (32 k-points, bands at 7 k-points) to 96 s (90 k-points, bands at 14 k-points) on 16 vCPUs, summing to 4.4 min.", "HSE06 single point, 2 runs (8 atoms): 9 s (32 k-points) and 33 s (90 k-points) on 16 vCPUs.", "r²SCAN+SOC single point with band energies (8 atoms, 72 k-points, with a search for the band edges over many further k-points): 12 s on 16 vCPUs (AMD EPYC).", "HSE06+SOC single point with band energies, 3 runs (8 atoms, 32 k-points): from 96 s (bands at 14 k-points) to 2.2 min (bands at 15 k-points) on 16 vCPUs (AMD EPYC), summing to 5.5 min.", "Together these used 2.9 vCPU-hours."]}}